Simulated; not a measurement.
{"film": "amorphous In–Zn oxide (In:Zn = 5:1)", "defect": "one added H", "method": "Plane-wave PAW DFT in VASP 6.6.1, with the potentials In_d, Ga_d_GW, Zn, O and H, at 450 eV, in a periodic amorphous cell of about 72 metal atoms, made self-consistent at the one k-point (¼, ¼, ¼). Each run begins with a rough one in PBEsol, which in a charged cell gives a BRMIX warning, as it starts from neutral atoms. Every run is a single point at a structure that r²SCAN relaxed in our DFT code, in a cell that a learned potential had quenched. A defect's structure is a minimum from a search about one site. It needn't be the lowest there, nor its charge the stable one. The cell has one defect for about 100 O, and a uniform background cancels any charge. Its O are matched to the perfect film's by the least movement, which also names any vacant site, and a distance from the defect is from the nearest of that site and its H. r²SCAN and LAK are meta-GGAs, and HSE06 is a screened hybrid. A quadrupole coupling, as NMR sees it, is C_Q = eQV_zz/h, where V_zz is the largest principal value in size of the electric field gradient at the nucleus, with the atoms at rest and no spin. η is that tensor's asymmetry, from 0 to 1, and near 1 the sign of C_Q means little. Q is 2.85783 for ²H, −25.58 for ¹⁷O, 772 for ¹¹⁵In, 107 for ⁷¹Ga and 122 for ⁶⁷Zn, in mb (Pyykkö, Mol. Phys. 116, 1328, 2018), the last good to 8%. The cores are frozen, so their polarisation is left out. The atoms described are any H, any hydroxyl's O, the nearest metal to any H on metal and, where electrons are trapped, the nearby metal or pair of metals whose spheres gain most s electrons in r²SCAN. Beside an H, those must also match the metals that hold the electrons in our DFT code. If that leaves no O or no metal, the most changed one is added, which is that within 4 Å whose 1s level the defect moves most, up or down. In, Ga and Zn count as bonded to O within 2.65, 2.35 and 2.5 Å, and to H within 2.45, 2.2 and 2.25, and H to O within 1.3.", "film's_making": "The film is modelled by 7 cubic, periodic and stoichiometric cells of 174 atoms, with no surface and no hydrogen of their own. A learned potential cooled each from a melt, at 30 K/ps from 1,900 to 700 K, at no pressure. Most compositions were cooled more slowly, but those like this one then tend to crystallise. 1 more of this film's cells was dropped for beginning to crystallise. r²SCAN relaxed the cells to zero pressure, though a cube keeps a shear stress of about 1 GPa, and aged them: it put a vacancy (neutral, and +2) or a proton at each O, or a hydride beside each metal atom, relaxed, undid that and relaxed again, and kept any form that was over 0.04 eV lower with no O–O or metal–metal bond. A wider search can still find lower ones. A sputtered or ALD film isn't made so, and its structure may differ.", "known_errors": "Against PySCF's r²SCAN with all electrons in 11 small molecules, the gradients at In, Ga and Zn were on average 10 to 12% too small with the usual potentials, and 2 to 4% with semicore ones, which free the next s and p shells. With either they were about 4% too small at O, and 3% too large at H. In four cells of amorphous InGaZnO₄, semicore potentials raised In's by 10%, Ga's by 9% and Zn's by 4%. No value here is corrected for that. In five defects' cells with the usual potentials, a cutoff of 600 eV or four k-points moved an element's in r²SCAN by under 1% on average. No larger cell was tried, and no second code has repeated a film.", "lab_check": "Against seven measured couplings of Zn, Ga and O in crystalline oxides and hydroxides, r²SCAN's median miss was 20%, which misses our bar of 15%, LAK's 20% and HSE06's 18%. r²SCAN's were 20 to 26% too small at three Ga, 43% at the one Zn, and up to 17% too large at three O. With semicore potentials, which we tried afterwards, its median miss was 18%. We found none at In or H, or in a film.", "series": "Quadrupole couplings: added H atoms in amorphous In–Zn oxide (In:Zn = 5:1)", "cell": {"name": "cell 2, site 136", "atoms_with_no_defect": "In60 Zn12 O102", "side_Å": 13.31, "film's_density_g/cm³": 6.63}, "charge": "−1", "hydrogen_is": "a hydroxyl", "atoms_within_4_Å_of_the_defect_or_described_below,_by_their_numbers_in_this_cell,_xyz_in_Å": "H 174: 0.00 0.00 0.00; O 79: -0.86 0.38 0.34; O 168: 1.41 -0.13 -0.80; Zn 62: -1.85 -1.11 1.28; O 167: -0.66 -2.50 0.38; In 52: -0.48 2.49 0.71; In 59: 0.80 1.26 -2.42; In 23: 2.75 0.75 0.59; In 49: -2.48 0.78 -1.34; O 80: 1.36 2.08 1.67; In 35: 1.45 -2.20 -1.42; O 164: 0.40 2.87 -1.17; O 139: -2.93 -1.17 -0.59; O 136: -1.20 0.47 -2.94; O 166: -2.66 2.20 0.15; O 144: -1.09 -1.31 3.15; O 163: 2.67 -0.63 2.60; O 131: 2.06 -3.22 0.42; In 8: -2.06 -3.11 -0.98", "about_this_form": ["In r²SCAN this form's highest filled level lies over the conduction edge or within 0.3 eV of it, so in a larger cell the band may take its electrons.", "Its H is bonded as at charge +1, and metals nearby trap the two further electrons. Except in Ga-rich films with no In, such forms nearly always lie over their site's form at +1 in HSE06, even with the Fermi level at the conduction edge.", "The film doesn't go back once this defect is undone, so its changes include a lasting rearrangement."], "nuclei": [{"nucleus": "²H of atom 174", "is": "a hydroxyl's H", "neighbours_(and_how_many_O_each_metal_has)": "nearest O at 1.000 and 1.62 Å; its O has Zn at 2.03 Å (5 O), In at 2.18 Å (6 O), In at 2.36 Å (6 O)", "C_Q_MHz": {"r²SCAN": 0.19, "LAK": 0.188, "HSE06": 0.19}, "η": {"r²SCAN": 0.02, "LAK": 0.02, "HSE06": 0.02}}, {"nucleus": "¹⁷O of atom 79", "is": "a hydroxyl's O", "neighbours_(and_how_many_O_each_metal_has)": "Zn at 2.03 Å (5 O), In at 2.18 Å (6 O), In at 2.36 Å (6 O); H at 1.000 Å", "from_the_defect_Å": 1.0, "in_the_perfect_film": "In at 2.07 Å (4 O), In at 2.09 Å (6 O), In at 2.22 Å (5 O)", "moved_from_there_Å": 2.14, "in_the_perfect_film_in_r²SCAN": {"C_Q_MHz": 4.18, "η": 0.2}, "C_Q_MHz": {"r²SCAN": -3.67, "LAK": -3.96, "HSE06": -3.69}, "η": {"r²SCAN": 0.66, "LAK": 0.54, "HSE06": 0.69}}, {"nucleus": "¹¹⁵In of atom 35", "is": "a metal with a share of the trapped electrons", "neighbours": "O at 2.12, 2.16 and 2.19 Å; nearest metal Zn at 2.78 Å", "from_the_defect_Å": 2.99, "in_the_perfect_film": "O at 2.07, 2.07, 2.11 and 2.13 Å; nearest metal In at 3.41 Å", "moved_from_there_Å": 0.5, "s_electrons_gained_in_r²SCAN": 0.15, "in_the_perfect_film_in_r²SCAN": {"C_Q_MHz": 134, "η": 0.15}, "C_Q_MHz": {"r²SCAN": -254, "LAK": -266, "HSE06": -277}, "η": {"r²SCAN": 0.13, "LAK": 0.12, "HSE06": 0.12}}], "other_atoms_within_4_Å": {"columns": "the atom (and its neighbours), its distance from the defect in Å, C_Q in MHz in the perfect film in r²SCAN, the same here in r²SCAN, LAK and HSE06, and η here in r²SCAN", "rows": ["O 168 (In3, was In3Zn) 1.63 -2.30 4.44 4.17 4.64 0.35", "Zn 62 (5 O) 2.52 19.1 -12.9 -13.2 -13.1 0.98", "O 167 (In2Zn) 2.62 2.71 2.40 2.24 2.63 0.96", "In 52 (6 O, was 5 O) 2.64 278 136 136 144 0.41", "In 59 (5 O) 2.84 -414 -327 -326 -347 0.96", "In 23 (6 O) 2.91 -227 -169 -168 -180 0.36", "In 49 (6 O, was 5 O) 2.92 -113 -195 -196 -202 0.52", "O 80 (In4) 2.99 3.09 2.85 2.57 3.12 0.81", "O 164 (In3) 3.12 4.24 4.53 4.22 4.77 0.27", "O 139 (In2Zn2) 3.21 2.27 2.24 2.01 2.42 0.64", "O 136 (In4) 3.22 3.86 2.78 2.57 3.00 0.76", "O 166 (In4, was In3Zn) 3.45 2.42 2.28 2.20 2.33 0.46", "O 144 (In3Zn) 3.58 2.05 -2.03 -1.86 -2.17 0.82", "O 163 (In4) 3.78 2.83 2.90 2.80 3.01 0.06", "O 131 (In3Zn) 3.84 1.98 -1.78 -1.70 -1.88 0.42", "In 8 (5 O, was 6 O) 3.85 -286 -129 -128 -139 0.35"]}, "run_times": ["r²SCAN ground state, with core levels and field gradients, in VASP, 2 runs (174 to 175 atoms): 414 to 627 s each on 16 vCPUs (AMD EPYC, Intel Xeon).", "LAK ground state, with core levels and field gradients, in VASP (175 atoms): 984 s on 16 vCPUs (AMD EPYC).", "HSE06 ground state, with core levels and field gradients, in VASP (175 atoms): 3,368 s on 16 vCPUs (AMD EPYC)."]}